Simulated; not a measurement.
{"formula": "Zn2Cr3O8", "space_group": "P-1", "property": "band gap and magnetic moments under pressure", "method": {"name": "r²SCAN+U (U = 1 eV on Cr), from cells of slightly less and more volume with the shape and atoms relaxed, at 0 K", "program": "dft", "known_error": "In our tests of r²SCAN on nine mostly stiff crystals without moments, the gap's dE/d ln V was on average 1.0 eV from the measured one and its dE/dP 7 meV per GPa, though a soft crystal's error per GPa can be many times that, and those tests say nothing of a magnet's slopes."}, "notes": ["The remaining notes are on the crystal's structure and ground state.", "r²SCAN+U can choose the wrong magnetic order, or give one to a crystal that really has none.", "With a U, an order of the d orbitals can distort a crystal far more than it really does."], "caution": "Some of these results are doubtful; see the notes after them.", "structure": {"cell": {"a": 4.978, "b": 5.828, "c": 5.841, "alpha": 60.27, "beta": 71.6, "gamma": 89.42}, "sites": [["Zn", "2i", 0.1471, 0.6863, 0.6256], ["Cr", "1a", 0, 0, 0], ["Cr", "2i", 0.4874, 0.2597, 0.0039], ["O", "2i", 0.2451, 0.8626, 0.8047], ["O", "2i", 0.2544, 0.8916, 0.2193], ["O", "2i", 0.2638, 0.335, 0.7864], ["O", "2i", 0.2831, 0.3824, 0.2215]], "relaxed_in": "r²SCAN+U (U = 1 eV on Cr)", "starting_structure": "a calculated one from the Alexandria database"}, "values": {"gap_slope_with_pressure_meV_per_GPa": -3.6, "gap_slope_with_log_volume_eV": 0.56, "least_direct_gap_slope_with_log_volume_eV": 0.23, "log_moment_slope_with_log_volume": 0.48, "hydrostatic_bulk_modulus_GPa": 156}, "ground_state": {"method": "r²SCAN+U", "program": "dft", "energy_above_hull_meV_per_atom": 81, "band_gap_eV": 0.48, "magnetic_order": "ferromagnetic"}, "notes_on_the_results": {"notes": ["With 2% less and more volume (steps of 0.02 in ln V), and the shape and atoms relaxed, in the same magnetic order, the pressure changes by +3.25 and −3.00 GPa, which is a bulk modulus of 156 GPa. Each 1% of volume changes a by 0.25%, b by 0.25% and c by 0.36%, and the angles too.", "The r²SCAN+U gap changes by −11 meV when squeezed and by +11 meV when stretched, so dE/d ln V is 0.56 eV and dE/dP is −3.6 meV per GPa.", "The least direct gap changes by −5 meV when squeezed and by +4 meV when stretched, so its dE/d ln V is 0.23 eV and its dE/dP is −1.5 meV per GPa.", "The integral of the spin density's size, which is 0.57 μB per atom, changes by −0.95% when squeezed and by +0.97% when stretched, so d ln m/d ln V is 0.48. The net moment doesn't change.", "A slope of under 1 eV in the volume is within the method's error, so even its sign is unsure.", "The remaining notes are on the crystal's structure and ground state.", "The crystal's relaxation began in space group C2/m with 13 atoms in the primitive cell, and didn't keep that symmetry.", "Another structure of this formula, one from the Materials Project in space group P6_3mc, lies 10 meV per atom below the crystal.", "In our tests on oxides of tetravalent or pentavalent Cr, so narrow a gap in r²SCAN with a U was typically a quarter of HSE06's. So it may be several times too narrow, though the only one that we could set against measurement was too wide."]}, "run_times": {"this_property": ["r²SCAN+U relaxation in a fixed cell, 9 runs (13 atoms, 324 k-points, spin-polarised): from 15 s (1 step) to 2.5 min (7 steps) on 16 vCPUs, summing to 11 min.", "r²SCAN+U single point with band energies, 3 runs (13 atoms, 324 k-points, bands at 130 k-points, spin-polarised): 16 to 33 s each on 16 vCPUs, summing to 69 s.", "Together these used 3.4 vCPU-hours."]}}